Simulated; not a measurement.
{"formula": "Eu3AsSe2", "space_group": "Immm", "property": "Mössbauer parameters", "of": {"nucleus": "151Eu"}, "method": {"name": "r²SCAN+rVV10", "program": "dft", "known_error": "In our tests its isomer shifts missed 26 measured ones by 1.3 mm/s on average, of a range of 14."}, "notes": ["The parameters are for atoms at rest. Velocities are for the γ ray of 21.54 keV. The coupling is eQVzz, for the ground level's tabulated quadrupole moment Q of +903 mb (Stone, IAEA, INDC(NDS)-0833, 2021). A site's number counts its element's sites in the structure's order.", "The isomer shift is against EuF₃, from the density at the nucleus by a straight line that is fitted to the measured shifts of 26 sites. It spreads the shifts of Eu(II) about half as widely again as they are measured. For Eu(III) it has held only in oxides and a fluoride. Beside Cl and Br, r²SCAN left that ion partly divalent, and its shift 4 mm/s too low. We haven't compared this nucleus's calculated couplings with measured ones.", "Spin–orbit coupling is left out, which can move the gradients at and beside Eu. In our tests it moved some heavy elements' by next to nothing, and Bi's in Bi₂Se₃ by over half.", "The gradients are those of the magnetic state, whose order, uneven filling of the orbitals or slight distortion can give a site a gradient or an asymmetry that the structure's symmetry forbids.", "In a metal, Eu that is really trivalent or of intermediate valence can come out too nearly divalent, with a shift that is several mm/s too low.", "The remaining notes are on the crystal's structure and ground state.", "r²SCAN can make the volume of a compound of divalent Eu 5% too small."], "caution": "The crystal's structure or ground state is in some doubt; see the notes after the results.", "structure": {"cell": {"a": 4.274, "b": 6.048, "c": 12.882}, "sites": [["Eu", "2a", 0, 0, 0], ["Eu", "4i", 0, 0, 0.3374], ["As", "2d", 0.5, 0, 0.5], ["Se", "4j", 0.5, 0, 0.1681]], "relaxed_in": "r²SCAN+rVV10", "starting_structure": "a guess, made by putting other elements into another crystal's structure, and relaxing or resizing it with learned potentials"}, "values": {"sites": {"Eu1": {"isomer_shift_mm_per_s": -8.3, "quadrupole_coupling_mm_per_s": -9.38, "Vzz_1e21_V_per_m2": -7.46, "asymmetry": 0.12, "Vzz_axis": "along b (towards a neighbouring As)"}, "Eu2": {"isomer_shift_mm_per_s": -8.0, "quadrupole_coupling_mm_per_s": 3.34, "Vzz_1e21_V_per_m2": 2.66, "asymmetry": 0.31, "Vzz_axis": "along b (towards a neighbouring Se)"}}, "mean_isomer_shift_mm_per_s": -8.1}, "ground_state": {"method": "r²SCAN+rVV10", "program": "dft", "energy_above_hull_meV_per_atom": 0, "magnetic_order": "ferromagnetic"}, "notes_on_the_results": {"notes": ["No hyperfine field is given, since in our tests at Eu and Gd its contact part was 3 to 8 times the whole measured field.", "The remaining notes are on the crystal's structure and ground state.", "r²SCAN puts europium's filled 4f states too high, which often closes a gap, and then makes its magnetic order unreliable. In that functional the crystal's electrons nearly fill whole bands, so the real one may well be a semiconductor.", "r²SCAN+rVV10 can choose the wrong magnetic order in a metal."]}, "run_times": {"this_property": ["r²SCAN+rVV10 single point with electric field gradients, 2 runs (6 atoms, spin-polarised): 92 s (1,125 k-points) and 3.3 min (2,560 k-points) on 16 vCPUs (Intel Xeon)."]}}